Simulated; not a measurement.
{"formula": "Ba2MgPt2", "space_group": "Immm", "property": "Bader charges", "method": {"name": "r²SCAN, with Bader's analysis of the density", "program": "our DFT code", "known_error": "In our tests on over 100 crystals, our DFT code's and VASP's mean charges of an element differed by 0.01 e in the median, and by about 0.3 e at most, in perchlorates, where our DFT code's match a calculation with all the electrons."}, "notes": ["A Bader charge is not an oxidation state: in a salt it's usually smaller, and in an alloy it also counts how the atoms share the space.", "Our own script averages the atoms' charges, and gives any maximum of the density on a bond between two like atoms of a non-metal or metalloid to those atoms.", "Electrons between the atoms, as in an electride, count as an atom's unless the density has a maximum there.", "The values leave out spin–orbit coupling."], "structure": {"cell": {"a": 4.536, "b": 6.123, "c": 9.893}, "sites": [["Ba", "4i", 0, 0, 0.3093], ["Mg", "2b", 0, 0.5, 0.5], ["Pt", "4g", 0, 0.2409, 0]], "relaxed_in": "r²SCAN", "starting_structure": "a calculated one from the Alexandria database"}, "values": {"mean_charges_e": {"Ba": 1.14, "Mg": 1.29, "Pt": -1.78}, "mean_basin_volumes_Å3": {"Ba": 28.1, "Mg": 10.7, "Pt": 35.3}}, "ground_state": {"method": "r²SCAN", "program": "our DFT code", "energy_above_hull_meV_per_atom": 82, "magnetic_order": "none"}, "run_times": {"this_property": ["Our DFT code, r²SCAN single point with Bader charges (5 atoms, 768 k-points): 17 s on 4 vCPUs (AMD EPYC)."]}}